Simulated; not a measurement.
{"formula": "Sr2HgF6", "space_group": "Immm", "property": "elastic stiffness", "method": {"name": "r²SCAN, from the stresses under strains of about 1% with the atoms relaxed, at 0 K", "program": "dft", "known_error": "In our tests of r²SCAN on semiconductors and insulators without moments, the bulk modulus was typically 6% from the measured one (167 crystals), and the shear modulus 4%, mostly too high (57)."}, "notes": ["The constants are the independent ones, in Voigt's notation, with x along a and y in the plane of a and b.", "The first three moduli are a polycrystal's, as Hill's means of Reuss's and Voigt's bounds, and they give the sound speeds and the Debye temperature. The hydrostatic bulk modulus is a single crystal's, in the limit of zero pressure. The minimum conductivity is Cahill's estimate of what vibrations alone would carry in the same solid fully disordered, at high temperature, and isn't the crystal's.", "An elastically stable crystal can still have unstable vibrations.", "The values leave out spin–orbit coupling.", "The remaining notes are on the crystal's structure and ground state.", "The gap of a halide in r²SCAN is typically 25 to 35% too narrow, by our tests.", "With spin–orbit coupling a gap in r²SCAN is usually too narrow, so it needn't be nearer the real one than the gap without."], "structure": {"cell": {"a": 4.045, "b": 5.708, "c": 12.101}, "sites": [["Sr", "4i", 0, 0, 0.3347], ["Hg", "2a", 0, 0, 0], ["F", "4h", 0, 0.2587, 0.5], ["F", "8l", 0, 0.2456, 0.1634]], "relaxed_in": "r²SCAN", "starting_structure": "a calculated one from the Alexandria database"}, "values": {"bulk_modulus_GPa": 82.9, "shear_modulus_GPa": 26.1, "young_modulus_GPa": 70.7, "poisson_ratio": 0.36, "elastically_stable": true, "elastic_constants_GPa": {"C11": 122, "C12": 56.6, "C13": 67.5, "C22": 135, "C23": 58.2, "C33": 124, "C44": 22.9, "C55": 37.4, "C66": 13.2}, "density_g_per_cm3": 5.82, "hydrostatic_bulk_modulus_GPa": 82.9, "bulk_modulus_bounds_GPa": [82.9, 82.9], "shear_modulus_bounds_GPa": [24.1, 28.0], "universal_anisotropy_index": 0.81, "bulk_over_shear_modulus": 3.18, "young_moduli_along_x_y_z_GPa": [79.6, 101, 80.5], "linear_compressibilities_along_x_y_z_per_TPa": [4.2, 3.95, 3.91], "longitudinal_sound_speed_km_per_s": 4.5, "transverse_sound_speed_km_per_s": 2.12, "mean_sound_speed_km_per_s": 2.38, "debye_temperature_K": 284, "minimum_lattice_thermal_conductivity_W_per_m_K": 0.78}, "ground_state": {"method": "r²SCAN", "program": "dft", "energy_above_hull_meV_per_atom": 7, "magnetic_order": "none"}, "run_times": {"this_property": ["r²SCAN relaxation in a fixed cell for the elastic constants, 6 runs (9 atoms, 135 k-points): from 4 s to 13 s (both of those: 4 steps) on 16 vCPUs, summing to 49 s.", "r²SCAN relaxation in a fixed cell for the elastic constants (9 atoms, 135 k-points, 1 step): 11 s on 4 vCPUs (Intel Xeon).", "Together these used 14 vCPU-minutes."]}}